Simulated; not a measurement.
{"formula": "Cs2CaTa6Cl18", "space_group": "R-3", "property": "electronic permittivity and Born charges", "method": {"name": "HSE06 perturbation theory, with the ions held, on the structure from r²SCAN", "program": "dft", "known_error": "In our tests of HSE06 on 19 crystals without moments, the electronic permittivity was typically 2% from the measured one, and at worst 35% too low."}, "notes": ["The indices and the reflectance, at normal incidence, hold well below the gap and above the vibrations, and the polarisability is by Clausius and Mossotti's relation. A single permittivity is a mean over directions, and the single index and the reflectance follow from the mean electronic permittivity. The principal indices are listed lowest first, and the birefringence is their spread.", "Tensors have x along a and y in the plane of a and b, and a Born tensor is that of the atom at its site's listed position, with a row for each direction of the field. An element's sites are numbered in the structure's order.", "The structure's stability wasn't tested in HSE06.", "The values leave out spin–orbit coupling.", "The remaining notes are on the crystal's structure and ground state.", "The gap of a halide in r²SCAN is typically 25 to 35% too narrow, by our tests.", "With spin–orbit coupling a gap in r²SCAN is usually too narrow, so it needn't be nearer the real one than the gap without."], "structure": {"cell": {"a": 9.504, "c": 26.023}, "sites": [["Cs", "6c", 0, 0, 0.2754], ["Ca", "3a", 0, 0, 0], ["Ta", "18f", 0.041, 0.1922, 0.5451], ["Cl", "18f", 0.0144, 0.2453, 0.938], ["Cl", "18f", 0.0486, 0.2299, 0.392], ["Cl", "18f", 0.0544, 0.2578, 0.1662]], "relaxed_in": "r²SCAN", "starting_structure": "a calculated one from the Materials Cloud three-dimensional crystals database, as copied in the data set Massive Atomic Diversity"}, "values": {"electronic_permittivity": 3.88, "refractive_index": 1.97, "principal_refractive_indices": [1.967, 1.972, 1.972], "birefringence": 0.004, "reflectance_below_the_gap": 0.107, "electronic_polarisability_Å3_per_formula_unit": 79.4, "electronic_permittivity_tensor": [[3.89, 0, 0], [0, 3.89, 0], [0, 0, 3.87]], "born_charges_e": [{"site": "Cs", "mean": 1.5, "tensor": [[1.48, 0.08, 0], [-0.08, 1.48, 0], [0, 0, 1.55]]}, {"site": "Ca", "mean": 3.07, "tensor": [[2.91, -0.61, 0], [0.61, 2.91, 0], [0, 0, 3.38]]}, {"site": "Ta", "mean": 1.87, "tensor": [[1.44, -0.38, -0.25], [-0.4, 2.34, 0.75], [-0.31, 0.76, 1.82]]}, {"site": "Cl1", "mean": -1.33, "tensor": [[-1.68, 0.42, -0.92], [0.24, -0.94, 0.34], [-0.83, 0.4, -1.35]]}, {"site": "Cl2", "mean": -0.79, "tensor": [[-0.43, 0.04, -0.17], [0.03, -0.77, 0.61], [-0.13, 0.6, -1.18]]}, {"site": "Cl3", "mean": -0.76, "tensor": [[-0.31, -0.27, 0.13], [-0.22, -1.62, 0.14], [0.1, 0.08, -0.37]]}]}, "ground_state": {"method": "r²SCAN", "program": "dft", "energy_above_hull_meV_per_atom": 0, "magnetic_order": "none"}, "run_times": {"this_property": ["HSE06 single point (27 atoms, 2×2×2 k-mesh): 24 s on 16 vCPUs (Intel Xeon).", "HSE06 DFPT permittivity and Born charges with their ground state (27 atoms, 2×2×2 k-mesh, further k-points of its own for the field's response): 1.8 min on 32 vCPUs (Intel Xeon).", "Together these used 62 vCPU-minutes."]}}